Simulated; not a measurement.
{"formula": "La6UO12", "space_group": "R-3", "property": "elastic stiffness", "method": {"name": "r²SCAN, from the stresses under strains of about 1% with the atoms relaxed, at 0 K", "program": "dft", "known_error": "In our tests of r²SCAN on semiconductors and insulators without moments, the bulk modulus was typically 6% from the measured one (167 crystals), and the shear modulus 4%, mostly too high (57)."}, "notes": ["The constants are the independent ones, in Voigt's notation, with x along a and y in the plane of a and b.", "The first three moduli are a polycrystal's, as Hill's means of Reuss's and Voigt's bounds, and they give the sound speeds and the Debye temperature. The hydrostatic bulk modulus is a single crystal's, in the limit of zero pressure. The minimum conductivity is Cahill's estimate of what vibrations alone would carry in the same solid fully disordered, at high temperature, and isn't the crystal's.", "An elastically stable crystal can still have unstable vibrations.", "The values leave out spin–orbit coupling.", "The remaining notes are on the crystal's structure and ground state.", "Where empty 5f levels set the gap, that in r²SCAN can be far narrower than a hybrid functional's, and we haven't tested it against measurement.", "With spin–orbit coupling a gap in r²SCAN is usually too narrow, so it needn't be nearer the real one than the gap without."], "values": {"bulk_modulus_GPa": 127, "shear_modulus_GPa": 53.1, "young_modulus_GPa": 140, "poisson_ratio": 0.32, "elastically_stable": true, "elastic_constants_GPa": {"C11": 203, "C12": 105, "C13": 81.0, "C33": 206, "C44": 51.9, "C14": -3.6, "C15": -2.2}, "density_g_per_cm3": 6.62, "hydrostatic_bulk_modulus_GPa": 127, "bulk_modulus_bounds_GPa": [127, 127], "shear_modulus_bounds_GPa": [52.6, 53.6], "universal_anisotropy_index": 0.1, "bulk_over_shear_modulus": 2.39, "young_moduli_along_x_y_z_GPa": [139, 139, 164], "linear_compressibilities_along_x_y_z_per_TPa": [2.49, 2.49, 2.89], "longitudinal_sound_speed_km_per_s": 5.47, "transverse_sound_speed_km_per_s": 2.83, "mean_sound_speed_km_per_s": 3.17, "debye_temperature_K": 370, "minimum_lattice_thermal_conductivity_W_per_m_K": 0.95}, "structure": {"cell": {"a": 10.479, "c": 9.994}, "sites": [["La", "18f", 0.0437, 0.2533, 0.6465], ["U", "3a", 0, 0, 0], ["O", "18f", 0.0351, 0.2255, 0.4025], ["O", "18f", 0.0404, 0.1892, 0.8934]], "relaxed_in": "r²SCAN", "starting_structure": "a calculated one from the Materials Project"}, "ground_state": {"method": "r²SCAN", "program": "dft", "energy_above_hull_meV_per_atom": 0, "magnetic_order": "none"}, "run_times": {"this_property": ["r²SCAN relaxation in a fixed cell for the elastic constants, 5 runs (19 atoms, 81 k-points): from 18 s (1 step) to 4.9 min (6 steps) on 4 vCPUs, summing to 14 min."]}}